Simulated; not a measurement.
{"formula": "Ba8Al10O5(BO3)12", "space_group": "P-1", "property": "doping limits", "method": {"name": "r²SCAN supercells of the charged native defects, at one k-point, corrected for their size, and set against HSE06's band edges", "program": "VASP 6.6.1, with our DFT code for the band edges and the permittivity, and pydefect 0.10.1 for the correction", "known_error": "Where two crystals' limits differed by 0.75 eV or more, the one with the lower value had reached the higher measured carrier density in 26 of 26 p-type pairs, mostly against three oxides, and 36 of 47 n-type ones, and in wide gaps the limits can be too hopeful by 0.7 eV or more."}, "notes": ["A limit is the Fermi level at which the first of these native defects costs nothing, and says nothing of whether a dopant dissolves or is shallow.", "The remaining notes are on the crystal's structure and ground state.", "The gap in r²SCAN is typically 20 to 30% too narrow, by our tests."], "caution": "Some of these results are doubtful; see the notes after them.", "values": {"host_band_gap_eV": 6.25, "p_type_limit_above_valence_band_eV": 1.05, "n_type_limit_below_conduction_band_eV": 0.77, "growth_for_these_limits": "the best for each doping", "are_only_lower_bounds": true}, "structure": {"cell": {"a": 9.255, "b": 9.823, "c": 11.109, "alpha": 76.17, "beta": 73.37, "gamma": 78.04}, "sites": [["Ba", "2i", 0.2764, 0.448, 0.8558], ["Ba", "2i", 0.2891, 0.5565, 0.443], ["Ba", "2i", 0.2897, 0.072, 0.4465], ["Ba", "2i", 0.3041, 0.9251, 0.8476], ["Al", "2i", 0.0481, 0.1605, 0.0073], ["Al", "2i", 0.0797, 0.292, 0.7068], ["Al", "2i", 0.0839, 0.7888, 0.7035], ["Al", "2i", 0.3696, 0.863, 0.2045], ["Al", "2i", 0.3973, 0.3659, 0.1866], ["B", "2i", 0.0605, 0.9243, 0.3369], ["B", "2i", 0.0685, 0.426, 0.3344], ["B", "2i", 0.3195, 0.151, 0.0915], ["B", "2i", 0.3823, 0.6585, 0.0601], ["B", "2i", 0.401, 0.2154, 0.6562], ["B", "2i", 0.4035, 0.7153, 0.645], ["O", "1a", 0, 0, 0], ["O", "2i", 0.0344, 0.562, 0.3595], ["O", "2i", 0.0372, 0.0622, 0.3529], ["O", "2i", 0.053, 0.6355, 0.6663], ["O", "2i", 0.0594, 0.1353, 0.6659], ["O", "2i", 0.0593, 0.2857, 0.8665], ["O", "2i", 0.0746, 0.7686, 0.8643], ["O", "2i", 0.2041, 0.8472, 0.3304], ["O", "2i", 0.214, 0.3568, 0.3209], ["O", "2i", 0.2408, 0.1173, 0.0185], ["O", "2i", 0.2741, 0.3138, 0.6346], ["O", "2i", 0.2756, 0.8153, 0.6274], ["O", "2i", 0.3243, 0.2898, 0.0887], ["O", "2i", 0.3624, 0.7981, 0.0747], ["O", "2i", 0.3814, 0.554, 0.1672], ["O", "2i", 0.3953, 0.0429, 0.1674], ["O", "2i", 0.4039, 0.6351, 0.939], ["O", "2i", 0.4217, 0.5838, 0.6215], ["O", "2i", 0.4371, 0.0916, 0.6162], ["O", "2i", 0.4831, 0.2482, 0.7308], ["O", "2i", 0.4957, 0.2475, 0.3013]], "relaxed_in": "r²SCAN", "starting_structure": "a calculated one from the Materials Project"}, "ground_state": {"method": "r²SCAN", "program": "our DFT code", "energy_above_hull_meV_per_atom": 0, "magnetic_order": "none"}, "notes_on_the_results": {"notes": ["The limits are from vacancies of Ba, Al, B and O; the vacancy of a whole BO₃ ion; interstitial Ba, Al, B and O; the antisites O on Ba, O on Al, O on B, Ba on O, Al on O, Al on Ba and B on O. Of the sites of Ba, Al, B and O, only three each were calculated. Net charges are in brackets, with any spin. With its electrons paired, each is taken at its usual charges, or, if it has none, at growing charges of both signs, up to one that is too great for it, and beyond 4 only as far as its ions' full charges lead. Unpaired electrons are tried where one of those states has a level for them. A listed state needn't be the defect's stable one anywhere in the gap, and at a high charge may include carriers that the host traps beside it. No molecular ion was calculated as an interstitial. The supercell has 71 atoms, and its images lie 9.3 Å apart. There, at one mean-value k-point, away from Γ, VASP relaxed 212 defect structures with PBEsol, and then, with r²SCAN, each defect's best at each charge that it held. A relaxation stops, often at its first step in the second functional, once it is predicted to gain under 4 meV more in the first or 8 meV in the second, and that gain is counted. One that runs out of steps may have up to 50 meV left. The size correction (after Kumagai and Oba) uses a static permittivity of 7.8 to 8.7 by axis.", "Aligned by the mean electrostatic potential, HSE06's valence-band top lies 0.87 eV below r²SCAN's, and its conduction-band bottom 0.28 eV above r²SCAN's, whose gap is 5.10 eV with the supercell's settings. The chemical potentials are bounded by the crystal's competing phases, calculated in our DFT code with r²SCAN at 0 K, and by O₂ at 1000 K and 1 bar, with free energies from CODATA and the NIST-JANAF tables. Any lower form of its own formula is ignored.", "p-type limit: 1.05 eV, counted from the valence-band top into the gap. With the Fermi level there, interstitial Ba (2+) costs nothing. This is in the growth that favours p-type doping most, with chemical potentials, counted from the elements at 0 K, of −5.72 eV for Ba, −6.64 eV for Al, −5.12 eV for B and −1.10 eV for O, in equilibrium with O₂ gas at 1000 K and 1 bar, solid Ba₆Al₄(B₆O₁₃)(B₆O₁₄)(BO₃)₂ and solid Ba₇Al₆₄O₁₀₃ from the Materials Project.", "In that growth, with the Fermi level at the valence-band top, the formation energies, in the order in which the donors would pin it, are −2.11 eV for interstitial Ba (2+), −1.72 eV for Ba on O (4+), −1.29 eV for interstitial Al (3+), −1.18 eV for the BO₃ vacancy (3+), −0.68 eV for the O vacancy (2+), −0.95 eV for interstitial B (3+), 0.97 eV for Al on O (5+), 1.42 eV for Ba on O (3+, spin 1/2), 1.96 eV for Al on O (4+, spin 1/2), 0.61 eV for Al on Ba (+), 2.82 eV for Al on O (3+), 2.06 eV for interstitial B (2+, spin 1/2), 2.13 eV for the BO₃ vacancy (2+, spin 1/2), 3.56 eV for B on O (3+), 2.44 eV for interstitial Al (2+, spin 1/2), 3.20 eV for Ba on O (2+), 2.49 eV for the O vacancy (+, spin 1/2), 5.83 eV for Al on O (2+, spin 1/2), 3.02 eV for interstitial Ba (+, spin 1/2), 6.75 eV for B on O (2+, spin 1/2), 4.30 eV for O on B (+), 6.12 eV for O on Al (+), 8.07 eV for Ba on O (+, spin 1/2), 8.79 eV for B on O (+) and 9.12 eV for Al on O (+). For a lower form of Al on O (5+) and B on O (5+) there is only a rough estimate from PBEsol, by which each would pin the Fermi level later. Interstitial Ba (2+) has 7 O at 2.56 to 3.11 Å and 1 B at 3.08 Å, and one O atom has moved 0.9 Å towards it.", "n-type limit: 0.77 eV, counted from the conduction-band bottom into the gap. With the Fermi level there, the Ba vacancy (2−) costs nothing. This is in the growth that favours n-type doping most, with chemical potentials, counted from the elements at 0 K, of −2.06 eV for Ba, −1.74 eV for Al, −0.24 eV for B and −4.44 eV for O, in equilibrium with solid BaAl₂O₄ from the Materials Project, solid BaB₆ from the Materials Project and solid Ba₃(BO₃)₂ from our own calculations. The limit depends on how stable solid Ba₃(BO₃)₂ really is, for which only a predicted structure was used.", "In that growth, with the Fermi level at the conduction-band bottom, the formation energies, in the order in which the acceptors would pin it, are −1.54 eV for the Ba vacancy (2−), −1.67 eV for the Al vacancy (3−), −0.91 eV for interstitial O (2−), −1.80 eV for O on Ba (4−), 0.20 eV for the B vacancy (3−), 0.66 eV for O on B (5−), 0.85 eV for O on Ba (3−, spin 1/2), 1.41 eV for B on O (3−), 2.33 eV for O on B (4−, spin 1/2), 1.70 eV for B on O (2−, spin 1/2), 3.23 eV for O on Al (3−), 2.25 eV for the Al vacancy (2−, spin 1/2), 2.61 eV for the B vacancy (2−, spin 1/2), 4.14 eV for Al on O (3−), 5.14 eV for O on B (3−), 4.08 eV for O on Ba (2−), 2.06 eV for interstitial O (−, spin 1/2), 4.34 eV for Al on O (2−, spin 1/2), 7.06 eV for Ba on O (3−, spin 1/2), 2.81 eV for B on O (−), 3.05 eV for the Ba vacancy (−, spin 1/2), 6.14 eV for O on Al (2−, spin 1/2), 6.42 eV for Ba on O (2−), 7.14 eV for O on B (2−, spin 1/2), 5.03 eV for Al on O (−), 6.34 eV for Ba on O (−, spin 1/2), 8.59 eV for O on Ba (−, spin 1/2), 9.73 eV for O on B (−) and 10.27 eV for O on Al (−). Where a defect costs more at a greater charge, by these energies it never takes that charge with the Fermi level in the gap. For O on Al (5−), a lower form of O on B (3−), a lower form of O on B (5−) and Ba on O (4−) there is only a rough estimate from PBEsol, by which each would pin the Fermi level later. Around the Ba vacancy (2−), its 8 nearest O (at first 2.73 to 3.32 Å away) move by 0.1 to 0.6 Å outwards, and its nearest B (at first 3.24 Å away) moves about 0.1 Å outwards.", "HSE06 often falls short in a gap this wide. DD-RSH-CAM, a hybrid whose exact exchange follows the crystal's screening in r²SCAN, puts the band edges 8.6 eV apart, by our DFT code and without spin–orbit coupling. In oxides that is often 0.5 eV or more too wide. With its edges in place of HSE06's, the same defects would give a p-type limit of 2.79 eV and an n-type limit of 1.42 eV. That can't be trusted across so large a difference, but the limits from HSE06 are probably too hopeful.", "O on Ba (2+), O on Ba (+), O on Al (3+), O on Al (2+), O on B (3+) and O on B (2+) are left out, since each doesn't hold that charge here, and takes electrons from the valence band or from distant atoms. Whether a defect holds a charge was tested only in PBEsol or r²SCAN, so a state that is left out might be held with the Fermi level between r²SCAN's band edge and HSE06's.", "A self-trapped hole in the perfect crystal, which isn't counted here, costs nothing with the Fermi level 1.33 eV above the valence-band top, so by this method it pins the Fermi level there first."]}, "run_times": {"this_property": ["Our DFT code, r²SCAN single point (71 atoms, 12 k-points): 17 s on 16 vCPUs (AMD EPYC).", "Our DFT code, HSE06 single point with band energies (71 atoms, 6 k-points, bands at 3 k-points): 6.1 min on 32 vCPUs (AMD EPYC).", "Our DFT code, r²SCAN single point with band energies (71 atoms, 36 k-points, bands at 4 k-points): 32 s on 16 vCPUs (AMD EPYC).", "Our DFT code, r²SCAN DFPT Γ-point phonons, permittivity and Born charges with their ground state (71 atoms, 12 k-points, further k-points of its own for the field's response): 5.9 min on 16 vCPUs (AMD EPYC).", "pydefect, finite-size charge corrections, 267 runs: 2 to 5 s each on 4 vCPUs, summing to 10 min.", "Our DFT code, r²SCAN DFPT permittivity and Born charges with their ground state (71 atoms, 12 k-points, further k-points of its own for the field's response): 94 s on 16 vCPUs (Intel Xeon).", "Our DFT code, RPA@r²SCAN dielectric matrix at one q-point with its ground state (71 atoms, 1 k-point, 3,876 empty bands, 100 eV screening cutoff): 5.8 min on 16 vCPUs (Intel Xeon).", "Our DFT code, DD-RSH-CAM single point (71 atoms, 6 k-points): 5.0 min on 32 vCPUs (AMD EPYC).", "Our DFT code, DD-RSH-CAM's screened stand-in single point with band energies (71 atoms, 6 k-points, bands at 3 k-points): 11 min on 32 vCPUs (Intel Xeon).", "Its runs, timed or not, include those on the perfect crystal, and any on an element, but not those behind its hull of competing phases."]}}